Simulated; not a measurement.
{"formula": "SrNiZr2N4", "space_group": "Cmcm", "property": "band gap", "method": {"name": "HSE06, without phonons or spin–orbit coupling", "program": "dft", "known_error": "In our tests HSE06 left no gap in two magnets that are measured to have one of about 1 eV or more."}, "notes": ["The calculation keeps the crystal's symmetry, so it could miss a gap that needs orbitals or charges to order, or atoms to pair.", "The remaining notes are on the crystal's structure and ground state.", "r²SCAN can give a metal moments that are too large, or that the real one lacks, and can choose the wrong order."], "caution": "The crystal's structure or ground state is in some doubt; see the notes after the results.", "structure": {"cell": {"a": 3.313, "b": 11.103, "c": 11.28}, "sites": [["Sr", "4c", 0, 0.1007, 0.25], ["Ni", "4c", 0, 0.8327, 0.25], ["Zr", "8f", 0, 0.3654, 0.0522], ["N", "4a", 0, 0, 0], ["N", "4c", 0, 0.4212, 0.25], ["N", "8f", 0, 0.259, 0.6059]], "relaxed_in": "r²SCAN", "starting_structure": "a calculated one from the Alexandria database"}, "values": {"band_gap_eV": 0.0}, "ground_state": {"method": "r²SCAN", "program": "dft", "energy_above_hull_meV_per_atom": 18, "band_gap_eV": 0.0, "magnetic_order": "antiferromagnetic"}, "notes_on_the_results": {"notes": ["The remaining notes are on the crystal's structure and ground state.", "Without a U, r²SCAN may turn an insulating nitride with moments into a metal: in our tests HSE06 opened a gap of over 0.3 eV in 12 of 40 such metals."]}, "run_times": {"this_property": ["HSE06 single point with band energies, 2 runs (32 atoms, 48 k-points, bands at 10 k-points, spin-polarised): 1.8 to 2.2 min each on 32 vCPUs (AMD EPYC).", "PBEsol+U single point, 3 runs (32 atoms, 6 k-points, spin-polarised): 16 to 23 s each on 4 vCPUs (AMD EPYC), summing to 62 s.", "PBEsol+U search for the lowest filling of the orbitals (32 atoms, 6 k-points, spin-polarised, light settings): 2.3 min on 4 vCPUs (AMD EPYC).", "PBEsol+U single point (32 atoms, 6 k-points, spin-polarised): 9 s on 4 vCPUs (AMD EPYC).", "Together these used 2.4 vCPU-hours."]}}